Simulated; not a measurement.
{"material": "A free film of tetragonal (P4₂/nmc) Hf0.5Zr0.5O2 with (110) faces, 2 layers of cations thick, at its crystal's own lattice, with 2 × (O replaced by 2 F) on each face of the cell", "series": ["A free film of tetragonal (P4₂/nmc) Hf0.5Zr0.5O2 with (110) faces, 2 layers of cations thick, at its crystal's own lattice, with both faces ended alike. What changes is the ending.", "A free film of tetragonal (P4₂/nmc) Hf0.5Zr0.5O2 with (110) faces, at its crystal's own lattice, with 2 × (O replaced by 2 F) on each face of the cell. What changes is the thickness.", "A free film of a compound in the phase tetragonal (P4₂/nmc) with (110) faces, 2 layers of cations thick, at its crystal's own lattice, with 2 × (O replaced by 2 F) on each face of the cell. What changes is the compound.", "A free film of Hf0.5Zr0.5O2 with faces that come from the fluorite cube's {100}, 2 layers of cations thick, at its crystal's own lattice, with 2 × (O replaced by 2 F) on each face of the cell. What changes is the phase and its face."], "method": "Plane-wave PAW DFT in VASP 6.6.1, with static nuclei and a 600 eV cutoff, on a neutral periodic film of Hf2Zr2F8O4 with 14 Å of vacuum and a dipole correction. It was cut from the crystal's r²SCAN+rVV10 structure (indexed on a cell of 3.580, 3.580 and 5.181 Å at 90.0°, 90.0° and 90.0°), with a face of 5.062 × 5.181 Å at 90.0°. Hf and Zr fill alternate planes, which cross the film. Energies are on a 2×2 k-mesh that is shifted off Γ. Levels are on a 2×2 one with Γ, which can miss a band's edge, and so are HSE06's energies, as differences from r²SCAN+rVV10's. One-shot HSE06 is HSE06's energy and levels on r²SCAN+rVV10's orbitals, without self-consistency. There is no vibrational energy, substrate or electrode. The learned potential PET-MAD, with an electrostatic term of ours, relaxed 519 arrangements of a face on 1 cut of the crystal, with the inside held, and then 12 whole films. It also relaxed 4 starts made from the forms that like films take at another thickness or strain, in a smaller cell or in a like compound, or from its own with Hf and Zr exchanged. With steps from PET-MAD, r²SCAN+rVV10 relaxed 7 structures, and this is the lowest. The others ended +0.01, +0.01, +0.01, +0.35, +0.35 and +0.35 eV from it. One that only DFT keeps may have little or no barrier against leaving its phase. No larger cell was searched, and no other phase unless this film or a like one fell into it. Every atom was free, with no symmetry. The other functionals' values are single points on that structure and on its crystal's. By our own marks, a film keeps its phase if at most a twentieth of its middle layers' bonds break, as few are new, and as vectors they lie within 0.3 Å of the crystal's on average, and keep 40% of the differences between their lengths. A bond that moves by over 1.2 Å counts as broken.", "known_errors": ["We have no measured energy for this sort of ending.", "The crystals' ionisation energies in HSE06, one-shot or self-consistent, against 9 from photoemission on oxides and GaN: 7% off on average (our mark is 10%), and 3 are too large in size; the changes between them are 71% off (mark 50%), and 24 of 27 go the right way. This missed our marks.", "A search with twice the effort, from another seed, found a lower form, by over 0.02 J/m², in 3 of 34 films with an ending or moved ions that keep their phase. The largest gain was 0.09 J/m², or 8% of their mean surface energy.", "The records give the forms so found, but a film with no such start may have missed as much.", "In PBEsol, Quantum ESPRESSO's energies for each area differ from VASP's by 1.1% on average, in 82 of our bare films.", "On average over the 306 of our bare Hf0.5Zr0.5O2 films that had both, one-shot HSE06 differs from self-consistent HSE06 by 0.2% in the energy for each area, +0.05 eV (+0.6%) in the ionisation energy and +0.13 eV (+2.4%) in the gap."], "doubts": ["Some of these results are doubtful; see the notes after them."], "thickness_at_the_crystal's_density_nm": 0.51, "r²SCAN+rVV10_phase": "Of the 16 bonds that its middle has as cut, it has broken 4, and it has made 0 new. As vectors they lie 0.68 Å from the crystal's, and have 243% of the differences between their lengths. The coordination there is 6.9. So it has left its phase, as it was cut.", "energies": {"about": "The film's energy over that of its crystal and the gases, for the area of its two faces, so it's their mean. The cell takes up 8 HF and gives off 4 H2O, as free molecules at 0 K.", "excess_energy_J_per_m2": {"r²SCAN+rVV10": -1.506, "r²SCAN": -1.645, "PBEsol": -1.394, "LDA": -1.558, "one-shot HSE06": -1.515, "HSE06": -1.517}, "the_compound's_usual_phase": "monoclinic (P2₁/c)", "the_film's_energy_over_that_phase's_crystal_and_the_gases_meV_per_cation": {"r²SCAN+rVV10": -1137.6, "r²SCAN": -1231.9, "PBEsol": -1034.0, "LDA": -1190.6, "one-shot HSE06": -1114.1, "HSE06": -1117.1}, "its_own_crystal's_part_of_that_meV_per_cation": {"r²SCAN+rVV10": 94.9, "r²SCAN": 114.1, "PBEsol": 106.6, "LDA": 84.7, "one-shot HSE06": 125.9, "HSE06": 124.8}, "coverage": "7.63 × (O replaced by 2 F) per nm²", "energy_of_the_change_from_the_bare_film_eV": {"for": "each (O replaced by 2 F)", "r²SCAN+rVV10": -3.898, "r²SCAN": -3.814, "PBEsol": -3.509, "LDA": -3.898, "one-shot HSE06": -3.639, "HSE06": -3.635, "methods_agree_on_the_sign": "yes"}}, "r²SCAN+rVV10_stress": {"about": "The film's stress beyond its crystal's, as the mean of its two faces. It's positive where a face would shrink, and x is along the cell's first axis.", "excess_stress_N_per_m": {"xx": -0.61, "yy": -2.37, "xy": 0.0}}, "levels_eV": {"the_top's_vacuum_over_the_bottom's": {"r²SCAN+rVV10": 0.0, "r²SCAN": 0.0, "PBEsol": 0.0, "LDA": 0.0, "HSE06": 0.0}, "about_the_edges": "Against the vacuum beside each face. The film's own edges are its last filled and first empty levels, wherever in the film they lie.", "the_film's_own_edges": {"r²SCAN+rVV10": {"top": {"ionisation_energy": 7.84, "electron_affinity": 3.15}, "bottom": {"ionisation_energy": 7.83, "electron_affinity": 3.14}, "gap": 4.69}, "one-shot HSE06": {"top": {"ionisation_energy": 8.59, "electron_affinity": 2.63}, "bottom": {"ionisation_energy": 8.59, "electron_affinity": 2.62}, "gap": 5.97}, "HSE06": {"top": {"ionisation_energy": 8.63, "electron_affinity": 2.75}, "bottom": {"ionisation_energy": 8.62, "electron_affinity": 2.75}, "gap": 5.88}}}, "r²SCAN+rVV10_structure": {"about": "Coordinations are Hoppe's effective ones, with their weighted bond lengths. An anion's charge is Bader's, with its hydrogens'. A face's anions are those down to 1.2 Å under its outer layer of cations.", "space_group_within_0.05_A": "P2_1", "its_cut_leaves_two_like_faces": true, "the_crystal": {"coordination": 6.7, "bond_A": 2.15, "bader_charge_e": 2.68, "anions": ["8 O on 4 cations at 2.22 Å, -1.34 e"]}, "layers_of_cations_from_the_top": {"coordination": [6.9, 6.9], "bond_A": [2.086, 2.086], "bader_charge_e": [2.77, 2.77]}, "spacings_between_them_A": [2.818], "their_changes_from_the_crystal's_percent": [11.3], "each_face's_anions_and_any_foreign_ones_inside": {"top": ["4 F on 2 cations at 2.11 Å, -0.74 e", "2 O on 3 cations at 2.07 Å, -1.28 e"], "bottom": ["4 F on 2 cations at 2.11 Å, -0.74 e", "2 O on 3 cations at 2.07 Å, -1.28 e"]}, "cell_A": [[5.062, 0.0, 0.0], [0.0, 5.181, 0.0], [0.0, 0.0, 19.3]], "fractional_positions": {"F": "0.2002 0.7838 0.6364; 0.3035 0.2887 0.6362; 0.7084 0.8813 0.6107; 0.7862 0.3845 0.6105; 0.2860 0.6169 0.3895; 0.2082 0.1199 0.3893; 0.8033 0.7126 0.3638; 0.6999 0.2177 0.3636", "Zr": "0.0377 0.0844 0.5732; 0.5376 0.9170 0.4267", "Hf": "0.4618 0.5847 0.5728; 0.9618 0.4166 0.4272", "O": "0.3039 0.8903 0.5145; 0.1965 0.3911 0.5141; 0.6964 0.6102 0.4858; 0.8038 0.1110 0.4855"}}, "notes_on_the_results": {"doubts": ["This film has left the phase that it was cut from, so its values are those of what it became, and its energy for each area isn't that phase's surface energy. ", "The bare film keeps this phase only while its symmetry is held, and the ending's energy counts from that held film."]}, "run_times": ["a crystal's r²SCAN+rVV10 relaxation in VASP, with steps from PET-MAD, 5 runs (12 to 24 atoms): 246 to 776 s each on 16 vCPUs (AMD EPYC, Intel Xeon).", "a search of the faces with the learned potential PET-MAD, 5 runs (12 to 16 atoms): 60 to 152 s each on 16 vCPUs (AMD EPYC, Intel Xeon).", "a film's r²SCAN+rVV10 relaxation in VASP, with steps from PET-MAD, 11 runs (12 to 16 atoms): 205 to 1,601 s each on 8 vCPUs (AMD EPYC, Intel Xeon).", "relaxations with the learned potential PET-MAD, 4 runs (12 to 16 atoms): 26 to 39 s each on 8 vCPUs (AMD EPYC, Intel Xeon).", "a film's single points in VASP, in r²SCAN+rVV10, r²SCAN, PBEsol and the LDA, with Bader's charges by critic2, 2 runs (12 to 16 atoms): 250 to 269 s each on 8 vCPUs (AMD EPYC, Intel Xeon).", "a film's one-shot HSE06 single point in VASP, after one in r²SCAN+rVV10, 2 runs (12 to 16 atoms): 98 to 136 s each on 16 vCPUs (AMD EPYC).", "a film's HSE06 single point in VASP, after one in r²SCAN+rVV10, 2 runs (12 to 16 atoms): 221 to 442 s each on 16 vCPUs (AMD EPYC, Intel Xeon).", "a crystal's single points in VASP, in r²SCAN+rVV10, r²SCAN, PBEsol and the LDA, with Bader's charges by critic2 (12 atoms): 136 s on 8 vCPUs (Intel Xeon).", "a crystal's one-shot HSE06 single point in VASP, after one in r²SCAN+rVV10, 3 runs (12 atoms): 97 to 210 s each on 8 vCPUs (AMD EPYC).", "a crystal's HSE06 single point in VASP, after one in r²SCAN+rVV10 (12 atoms): 750 s on 16 vCPUs (AMD EPYC).", "a crystal's single points in VASP, in r²SCAN+rVV10, r²SCAN, PBEsol and the LDA, with Bader's charges by critic2, 2 runs (12 atoms): 192 to 322 s each on 16 vCPUs (AMD EPYC).", "a crystal's HSE06 single point in VASP, after one in r²SCAN+rVV10, 2 runs (12 atoms): 929 to 1,123 s each on 32 vCPUs (AMD EPYC).", "a molecule's r²SCAN+rVV10 relaxation in VASP, and its single points in the other functionals, 2 runs (2 to 3 atoms): 457 to 496 s each on 16 vCPUs (AMD EPYC)."]}